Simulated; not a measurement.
{"formula": "KLiICl", "space_group": "P3m1", "property": "band gap", "method": {"name": "HSE06, without phonons or spin–orbit coupling, but for the values that name the coupling", "program": "dft"}, "notes": ["The change that spin–orbit coupling makes to the gap is from HSE06 made self-consistent with it."], "values": {"band_gap_eV": 5.57, "gap_type": "direct", "valence_top_at": "Γ", "conduction_bottom_at": "Γ", "least_direct_gap_eV": 5.57, "band_gap_with_spin_orbit_eV": 5.22, "least_direct_gap_with_spin_orbit_eV": 5.22}, "structure": {"cell": {"a": 4.588, "c": 7.169}, "sites": [["K", "1a", 0, 0, 0], ["Li", "1b", "1/3", "2/3", 0.5059], ["I", "1c", "2/3", "1/3", 0.6598], ["Cl", "1b", "1/3", "2/3", 0.1937]], "relaxed_in": "r²SCAN+rVV10", "starting_structure": "a calculated one from the Alexandria database"}, "ground_state": {"method": "r²SCAN+rVV10", "program": "dft", "energy_above_hull_meV_per_atom": 92, "band_gap_eV": 5.08, "band_gap_with_spin_orbit_eV": 4.77, "magnetic_order": "none"}, "notes_on_the_results": {"on_the_method": {"known_error": "In our tests on ten ionic halides to which it gave 4 to 6 eV, HSE06 was 1.1 to 2.6 eV narrower than the measured band gap."}}, "run_times": {"this_property": ["HSE06 single point with band energies (4 atoms, 48 k-points, bands at 5 k-points): 14 s on 16 vCPUs (Intel Xeon).", "HSE06 single point (4 atoms, 36 k-points): 4 s on 16 vCPUs (Intel Xeon).", "HSE06+SOC single point (4 atoms, 36 k-points): 25 s on 16 vCPUs (Intel Xeon).", "Together these used 11 vCPU-minutes."]}}